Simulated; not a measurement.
{"formula": "Ba2SrTaO6", "space_group": "C2/m", "property": "plasma frequency and Fermi velocity", "method": {"name": "r²SCAN", "program": "The DFT code and BoltzTraP2 26.3.1", "known_error": "In our tests on 28 metals, its plasma frequencies missed the measured ones by 13% in the median and were mostly too high, most of all in the magnets Fe and FeSn, at 1.7 and 2.6 times the measured."}, "notes": ["BoltzTraP2 interpolated the bands from 2552 irreducible k-points. The sums over the Fermi surface are at 300 K, without spin–orbit coupling. The plasma frequency is Drude's, unscreened. All electrons are taken to have one mean free path λ, which isn't calculated. Correlations that make electrons heavier are left out.", "These are the figures of the magnetic order that is given, and can change much with that order.", "The remaining notes are on the crystal's structure and ground state.", "r²SCAN can give a metal moments that are too large, or that the real one lacks, and can choose the wrong order."], "caution": "The crystal's structure or ground state is in some doubt; see the notes after the results.", "structure": {"cell": {"a": 10.536, "b": 6.101, "c": 6.205, "beta": 124.66}, "sites": [["Ba", "4i", 0.2458, 0, 0.7349], ["Sr", "2a", 0, 0, 0], ["Ta", "2d", 0, 0.5, 0.5], ["O", "4i", 0.2792, 0, 0.1965], ["O", "8j", 0.0478, 0.2709, 0.3276]], "relaxed_in": "r²SCAN", "starting_structure": "a calculated one from the Alexandria database"}, "values": {"plasma_frequency_eV": 0.92, "rms_fermi_velocity_1e5_m_per_s": 0.9, "resistivity_times_mean_free_path_1e-16_ohm_m2": 57.9, "lowest_plasma_frequency_eV": 0.85, "highest_plasma_frequency_eV": 1.0, "resistivity_times_mean_free_path_along_best_axis_1e-16_ohm_m2": 50.9, "resistivity_times_mean_free_path_along_worst_axis_1e-16_ohm_m2": 69.0, "spin_polarisation_of_current_percent": -100}, "ground_state": {"method": "r²SCAN", "program": "dft", "energy_above_hull_meV_per_atom": 79, "magnetic_order": "ferromagnetic", "kind_of_order_is_decided_in_this_method": false}, "notes_on_the_results": {"notes": ["The plasma frequency is 1.00 eV at 10° from the normal to the ab plane, 0.90 along b and 0.85 at 10° from a, with a root mean square of 0.92.", "The resistivity times λ is 50.9 × 10⁻¹⁶ Ω m² at 13° from the normal to the ab plane, 56.7 along b and 69.0 at 13° from a, with a harmonic mean of 57.9.", "The mean plasma frequency is 0.01 eV for the majority spin and 0.92 eV for the minority spin, which add in squares. In these sums the two spins have 0.00 and 0.65 states per eV and atom. With one relaxation time, the current's spin polarisation is 100%, in favour of the minority spin.", "The remaining notes are on the crystal's structure and ground state.", "The magnetic order is undecided, since the lowest states are too close to rank with confidence.", "The crystal's carriers and moments are those of holes in its anions' p bands. A functional without exact exchange spreads such holes too far, and so can a hybrid on the same symmetric structure. A real crystal would probably trap them, on single anions or in bonds between two, and not be a magnetic metal."]}, "run_times": {"this_property": ["r²SCAN single point with band energies, 9 runs (10 atoms, 8×8×8 k-mesh, spin-polarised): from 32 s (bands at 150 k-points) to 69 s (bands at 850 k-points) on 16 vCPUs (AMD EPYC), summing to 6.2 min.", "BoltzTraP2, band interpolation and Boltzmann transport, 4 runs (10 atoms): from 6 s (9 bands, 150 irreducible k-points) to 44 s (10 bands, 2,552 irreducible k-points) on 4 vCPUs (AMD EPYC), summing to 64 s.", "Together these used 1.7 vCPU-hours."]}}